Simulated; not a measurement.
{"formula": "SrMgGe", "space_group": "Pnma", "property": "surface energy and band edges", "of": {"face": "(1 0 0)", "termination": "Sr, with Mg at 0.99 Å beneath it as cut"}, "method": {"name": "r²SCAN on a slab, with HSE06 for the band edges that are marked so", "program": "dft", "known_error": "In our tests on ten faces, ionisation energies were on average 0.4 eV off in HSE06 and 0.8 in r²SCAN, and up to 1.1 and 1.7 too low (MgO), and seven faces' affinities 0.3 and 0.4 eV off on average, and up to 0.9 and 1.2; the surface energy is untested."}, "notes": ["The slab is bare and stoichiometric. A learned potential (PET-OMat) chose its cut and starting positions, from which r²SCAN relaxed it, with its middle held. A reconstruction may have been missed.", "The remaining notes are on the crystal's structure and ground state.", "A real form can lie above another if it is made at high pressure or temperature. DFT can also misrank two forms, as r²SCAN puts rutile above anatase, and hcp Co above bcc."], "caution": "The crystal's structure or ground state is in some doubt; see the notes after the results.", "structure": {"cell": {"a": 7.842, "b": 4.605, "c": 8.567}, "sites": [["Sr", "4c", 0.0151, 0.25, 0.1834], ["Mg", "4c", 0.1413, 0.25, 0.5629], ["Ge", "4c", 0.2803, 0.25, 0.8914]], "relaxed_in": "r²SCAN", "starting_structure": "a calculated one from the Materials Project", "slab": {"atoms": 36, "thickness_A": 23.5, "surface_cell": {"a": 4.6, "b": 8.57, "gamma": 90.0}}}, "values": {"surface_energy_J_per_m2": 0.8, "ionisation_energy_eV": 1.85, "electron_affinity_eV": 1.54, "ionisation_energy_hse06_eV": 1.92, "electron_affinity_hse06_eV": 1.53, "gap_at_face_eV": 0.31, "tensile_surface_stress_averaged_over_directions_N_per_m": 0.9, "outer_atoms_move_out_from_slab_middle_A": {"Sr": -0.2}}, "ground_state": {"method": "r²SCAN", "program": "dft", "energy_above_hull_meV_per_atom": 11, "magnetic_order": "none"}, "notes_on_the_results": {"notes": ["The cut breaks 10.1 Sr–Ge (3.33 Å) and 5.1 Mg–Ge (2.86 Å) bonds per nm², besides 15.2 Sr–Mg (3.40 to 3.61 Å), 5.1 Mg–Mg (3.37 Å) and 5.1 Sr–Sr (3.90 Å) contacts, for the two new faces together.", "The remaining notes are on the crystal's structure and ground state.", "The crystal lies 11 meV per atom above another structure of this formula, one built by analogy with a form of BaMgGe, in space group P4/nmm.", "In r²SCAN, a gap as narrow as this crystal's is often half the real one, or less."]}, "run_times": {"this_property": ["The learned potential PET-OMat, first guess at the structure, which DFT may not use (12 atoms): 14 s on 4 vCPUs (AMD EPYC).", "The learned potential PET-OMat, screening and relaxations of candidate slabs, 3 runs (at most 128 atoms): from 30 s (1 face) to 4.5 min (14 faces) on 16 vCPUs (AMD EPYC), summing to 5.9 min.", "r²SCAN relaxation in a fixed cell, 7 runs (cell with vacuum): from 17 s (24 atoms, 15 k-points, 5 steps) to 60 s (36 atoms, 32 k-points, 4 steps) on 16 vCPUs (AMD EPYC), summing to 3.5 min.", "r²SCAN single point, 6 runs: from 16 s (24 atoms, 28 k-points, cell with vacuum) to 54 s (36 atoms, 28 k-points, cell with vacuum) on 16 vCPUs (AMD EPYC), summing to 3.4 min.", "r²SCAN single point, 6 runs: from 16 s (12 atoms, 140 k-points) to 91 s (24 atoms, 28 k-points, cell with vacuum) on 4 vCPUs (AMD EPYC), summing to 3.6 min.", "r²SCAN single point with band energies, 3 runs (36 atoms, cell with vacuum): from 43 s to 89 s (both of those: 28 k-points, bands at 22 k-points) on 16 vCPUs (AMD EPYC), summing to 3.5 min.", "r²SCAN single point with band energies, 2 runs (12 atoms, bands at 1 k-point): 10 s (54 k-points) and 15 s (72 k-points) on 4 vCPUs (AMD EPYC).", "HSE06 single point with band energies (12 atoms, 54 k-points, bands at 4 k-points): 33 s on 16 vCPUs (AMD EPYC).", "HSE06 single point, 3 runs (24 atoms, cell with vacuum): from 4.8 min (8 k-points) to 8.1 min (12 k-points) on 16 vCPUs (AMD EPYC), summing to 19 min.", "Together these used 10 vCPU-hours.", "These runs were for 3 cuts of its faces together."]}}